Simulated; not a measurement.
{"series": "Core levels after a step on bare Pt(111): WL₆ dissociates at its bond to L", "what_changes": "the ligand L", "about": "These values are gathered from the members' own records, and the series may have further members that aren't given here. A pair of members is compared in the methods that have both. The methods disagree on it if two put it in opposite orders, each by more than any stated margin, and it's otherwise too close to tell if one is within that margin. Signs are counted likewise. A percentage is null where the mean size is within the margin. Agreement between methods doesn't show that they're right.", "quantities": [{"quantity": "W 4f7/2 binding energy from the Fermi level, in eV", "methods_and_checks": ["Plane-wave PAW DFT in VASP 6.6.1, as the difference of total energies with and without a core hole, corrected on a surface for the hole's periodic images. Each functional takes the same structure, which r²SCAN+rVV10 in our DFT code relaxed, mostly from a learned potential's proposal. Each element's binding energies are tied to one measured line, so the functionals' agreement on their size shows little, and it's their changes between members that test them. The runs have a frozen core, and on our test molecules r²SCAN's 2p shifts of Al, Si, P and S were on average 6 to 7% larger than all-electron PySCF's, by up to 0.6 eV, and some metals' were off by as large a share or more. A small shift whose initial- and final-state parts nearly cancel can be off by a larger one. A member with unlike atoms of an element gives the sort that its note names. Unless the quantity names an element, that atom can be of another element from one member to the next, as the one that binds comes first. Outside metals each face has its own zero, its vacuum level, so a change of binding energy between faces includes that of their potentials, and spectra wouldn't show it as it stands. Members can differ in their site and coverage, and their own records have the known errors."], "members": [{"member": "CO", "note": "4f7/2 of W in C5O5W, bonded to 5 C, and to 2 Pt of the surface; its own record has a doubt; its sort is unchecked against measurements", "r²SCAN": 31.11, "RPBE": 31.11, "PBEsol": 31.07}, {"member": "F", "note": "4f7/2 of W in F5W, bonded to 5 F, and to Pt of the surface; its own record has a doubt; its sort is unchecked against measurements", "r²SCAN": 34.71, "RPBE": 34.45, "PBEsol": 34.38}], "agreement": {"margin": 0.1, "all methods": {"on_each_member's_sign": {"agree": 2, "disagree": 0}, "on_each_pair's_order": {"agree": 1, "disagree": 0}}, "RPBE against r²SCAN": {"on_each_member's_sign": {"agree": 2, "disagree": 0}, "on_each_pair's_order": {"agree": 1, "disagree": 0}, "mean_difference": -0.13, "mean_absolute_difference_as_percent_of_the_mean_size": 0.4, "mean_absolute_difference_in_changes_between_members_as_percent_of_their_mean_size": 7.2}, "PBEsol against r²SCAN": {"on_each_member's_sign": {"agree": 2, "disagree": 0}, "on_each_pair's_order": {"agree": 1, "disagree": 0}, "mean_difference": -0.185, "mean_absolute_difference_as_percent_of_the_mean_size": 0.6, "mean_absolute_difference_in_changes_between_members_as_percent_of_their_mean_size": 8.1}}}, {"quantity": "shift from the substrate's own line, of a surface atom that the species has changed, in eV", "methods_and_checks": ["Plane-wave PAW DFT in VASP 6.6.1, as the difference of total energies with and without a core hole, corrected on a surface for the hole's periodic images. Each functional takes the same structure, which r²SCAN+rVV10 in our DFT code relaxed, mostly from a learned potential's proposal. Each element's binding energies are tied to one measured line, so the functionals' agreement on their size shows little, and it's their changes between members that test them. The runs have a frozen core, and on our test molecules r²SCAN's 2p shifts of Al, Si, P and S were on average 6 to 7% larger than all-electron PySCF's, by up to 0.6 eV, and some metals' were off by as large a share or more. A small shift whose initial- and final-state parts nearly cancel can be off by a larger one. A member with unlike atoms of an element gives the sort that its note names. Unless the quantity names an element, that atom can be of another element from one member to the next, as the one that binds comes first. Outside metals each face has its own zero, its vacuum level, so a change of binding energy between faces includes that of their potentials, and spectra wouldn't show it as it stands. Members can differ in their site and coverage, and their own records have the known errors."], "members": [{"member": "CO", "note": "4f7/2 of surface Pt bonded to 9 Pt, and to C of the species; its own record has a doubt; its sort is unchecked against measurements", "r²SCAN": 0.11, "RPBE": 0.06, "PBEsol": 0.05}, {"member": "F", "note": "4f7/2 of surface Pt bonded to 9 Pt, and to F of the species; its own record has a doubt; its sort is unchecked against measurements", "r²SCAN": 0.47, "RPBE": 0.39, "PBEsol": 0.38}], "agreement": {"margin": 0.1, "all methods": {"on_each_member's_sign": {"agree": 1, "disagree": 0, "too_close_to_tell": 1}, "on_each_pair's_order": {"agree": 1, "disagree": 0}}, "RPBE against r²SCAN": {"on_each_member's_sign": {"agree": 1, "disagree": 0, "too_close_to_tell": 1}, "on_each_pair's_order": {"agree": 1, "disagree": 0}, "mean_difference": -0.065, "mean_absolute_difference_as_percent_of_the_mean_size": 22.4, "mean_absolute_difference_in_changes_between_members_as_percent_of_their_mean_size": 8.3}, "PBEsol against r²SCAN": {"on_each_member's_sign": {"agree": 1, "disagree": 0, "too_close_to_tell": 1}, "on_each_pair's_order": {"agree": 1, "disagree": 0}, "mean_difference": -0.075, "mean_absolute_difference_as_percent_of_the_mean_size": 25.9, "mean_absolute_difference_in_changes_between_members_as_percent_of_their_mean_size": 8.3}}}]}